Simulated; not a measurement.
{"reaction": "SiH3(Me-amd) → SiH3 + Me-amd", "what": "Loss of Me-amd from (N,N'-dimethylacetamidinato)silane as a radical, in the gas", "ligands": {"Me-amd": "N,N'-dimethylacetamidinato"}, "about": "Each species is calculated as one uncharged molecule in vacuum, in its lowest form found, whatever its form in a real solid, liquid or vapour. Molecules are chosen to fill series, and some have never been made.", "series": ["Loss of X from SiH3X as a radical, in the gas", "Loss of Me-amd from Si(Me-amd)Z3 as a radical, in the gas"], "method": {"program": "The DFT code, in Gaussian basis sets, with all electrons and scalar relativity (X2C).", "structures": "Shapes, conformers and spins were searched with the learned potential OrbMol-v2. The lowest few of each spin were then relaxed in PBE0-D3(BJ), which also gave the harmonic vibrations. That used x2c-TZVPPall on C and H, and the energies' basis on other atoms.", "energies": "Single points on those structures, each with a search for lower electronic states, in x2c-TZVPPall (quadruple zeta from K on) with added diffuse functions, and with no counterpoise correction. Open shells are unrestricted, and so is a singlet where that lowers it. Each species has the spin that is lowest in ωB97M-V, which is the main method. ωB97M(2) is a double hybrid.", "CCSD(T)": "On restricted Hartree–Fock orbitals, in x2c-TZVPPall, plus MP2's change on going to x2c-QZVPPall with added diffuse functions. Hf to Hg instead have cc-pwCVTZ-PP and cc-pwCVQZ-PP, with core potentials. The valence is correlated, with any shells just under it, and the rest is frozen. It isn't extrapolated to a complete basis. Where CCSD(T)'s reference wasn't Hartree–Fock's lowest determinant, both runs of MP2 kept that reference, by maximum overlap. ", "thermal_terms": "An ideal gas at 1 bar, of rigid rotors with PBE0-D3(BJ)'s unscaled harmonic vibrations. The entropy of modes under about 100 cm⁻¹ is damped by Grimme's formula. Only one conformer counts, so entropies and free energies of floppy molecules are rough. All the methods share these terms, and the spin–orbit shift.", "charges_and_bond_orders": "Intrinsic charges and spin populations come from the DFT code's own form of intrinsic atomic orbitals, and bond orders are Wiberg–Mayer indices in similar orbitals.", "spin_orbit_coupling": "Only degenerate radicals' first-order lowering is counted, from their PBE0 orbitals, or for a free atom from the DFT code's built-in PBE atom."}, "check_against_measurements": "This reaction counts as unchecked, as the check had too few cases like it. On 36 measured main-group bond enthalpies (nearly all to H, halogens or alkyls, and none of them to Ga or In), ωB97M-V is off by a mean of 10 kJ/mol (3.1%), and passes the marks that were set beforehand.", "check_of_the_search": "Of 139 random reactions that were searched again, with 2.5 times the effort and other random starts, 0 of 263 species and 2 of 32 saddles came out over 4 kJ/mol lower. The largest fall in a barrier was 41 kJ/mol (13%). The reaction enthalpies moved by a mean of 0.1 kJ/mol (0.04%). That leaves out 1 whose repeat hadn't ended.", "doubts": ["Some of these results are doubtful; see the notes after them."], "products_less_reactants": {"enthalpy_at_298_K_kJ_per_mol": {"ωB97M-V": 387.7, "PBE0-D3(BJ)": 365.5, "r²SCAN-D4": 348.9, "ωB97M(2)": 390.6, "CCSD(T)": 382.6}, "agreement": "The 5 values agree on its sign. They span 42 kJ/mol, or 11% of ωB97M-V's.", "its_parts_kJ_per_mol": {"ωB97M-V electronic energy": 406.4, "spin–orbit shift": 0.0, "PBE0-D3(BJ) zero-point energy": -22.7, "heating to 298 K": 4.0}, "PBE0-D3(BJ)_entropy_at_298_K_J_per_mol_K": 169, "ωB97M-V_Gibbs_energy_at_1_bar_kJ_per_mol": {"298 K": 337, "500 K": 302, "700 K": 266}, "D3(BJ)_dispersion's_part_of_PBE0's_value_kJ_per_mol": 11.8}, "the_broken_bond_in_PBE0-D3(BJ)": {"ligand": "Me-amd", "binds": "by 1 of its 2 possible donor atoms", "distances_Å": {"Si–N": [1.762, 2.534]}, "sum_of_those_bonds'_orders": 0.9, "relaxed_force_constant_N_per_m": 346, "ligand's_intrinsic_charge_e": -0.33, "ligand's_Bader_charge_e": -0.77, "electronic_energy_to_part_the_unrelaxed_fragments_kJ_per_mol": 415, "their_relaxation_afterwards_kJ_per_mol": {"the rest": -2, "the ligand": -30}}, "ceilings_on_the_rate": {"method": "A rough ceiling, as no path was searched: the equilibrium constant, times the rate at which the two products would rejoin if every collision of hard spheres 5 Å across did so, and at most kT/h. A barrier to rejoining, a change of spin or the need to line up makes the real rate lower, perhaps by powers of ten. It's the forward rate alone, in the high-pressure limit, so a small molecule at a reactor's pressure can be far slower, and a surface far faster. The rates aren't checked against measurements, and an error of 10 kJ/mol changes one 8-fold at 300 °C. The methods share their entropies, whose error can be tenfold too, and isn't in the spread.", "200 °C": {"log10_of_the_rate_per_s": {"ωB97M-V": -23.9, "PBE0-D3(BJ)": -21.5, "r²SCAN-D4": -19.6, "ωB97M(2)": -24.2, "CCSD(T)": -23.4}, "spread_across_methods_in_powers_of_ten": 4.6, "in_ωB97M-V": {"set_by": "the products' parting", "ΔH_kJ_per_mol": 388, "log10_of_the_prefactor_of_exp(−ΔH/RT)_per_s": 18.9}}, "300 °C": {"log10_of_the_rate_per_s": {"ωB97M-V": -16.5, "PBE0-D3(BJ)": -14.4, "r²SCAN-D4": -12.9, "ωB97M(2)": -16.7, "CCSD(T)": -16.0}, "spread_across_methods_in_powers_of_ten": 3.8, "in_ωB97M-V": {"set_by": "the products' parting", "ΔH_kJ_per_mol": 387, "log10_of_the_prefactor_of_exp(−ΔH/RT)_per_s": 18.8}}, "400 °C": {"log10_of_the_rate_per_s": {"ωB97M-V": -11.2, "PBE0-D3(BJ)": -9.5, "r²SCAN-D4": -8.2, "ωB97M(2)": -11.4, "CCSD(T)": -10.8}, "spread_across_methods_in_powers_of_ten": 3.2, "in_ωB97M-V": {"set_by": "the products' parting", "ΔH_kJ_per_mol": 387, "log10_of_the_prefactor_of_exp(−ΔH/RT)_per_s": 18.8}}}, "species": [{"species": "SiH3(Me-amd)", "name": "(N,N'-dimethylacetamidinato)silane", "formula": "C4H12N2Si", "spin": "singlet", "starts_relaxed": {"by the learned potential": 32, "by DFT, until clearly higher": 2}, "in_PBE0-D3(BJ)": {"bonds_to_the_centre": [{"ligand": "H", "count": 1, "distances_Å": {"Si–H": 1.496}, "bond_order": 0.9, "relaxed_force_constant_N_per_m": 262, "ligand's_intrinsic_charge_e": -0.18}, {"ligand": "H", "count": 2, "distances_Å": {"Si–H": 1.481}, "bond_order": 0.93, "relaxed_force_constant_N_per_m": 284, "ligand's_intrinsic_charge_e": -0.13}, {"ligand": "Me-amd", "count": 1, "binds": "by 1 of its 2 possible donor atoms", "distances_Å": {"Si–N": [1.762, 2.534]}, "sum_of_those_bonds'_orders": 0.9, "relaxed_force_constant_N_per_m": 346, "ligand's_intrinsic_charge_e": -0.33}], "angles_degrees": {"H–Si–H": [107, 112], "H–Si–N": [101, 114, 115]}, "centre's_charge_e": {"intrinsic": 0.77, "Bader": 2.82}, "dipole_moment_D": 3.12, "highest_filled_level_eV": -6.31, "orbital_gap_eV": 5.96, "zero_point_energy_kJ_per_mol": 412.2, "entropy_at_298_K_J_per_mol_K": 409, "strongest_harmonic_infrared_bands_[cm⁻¹,km/mol]": [[960, 212], [1424, 164], [1726, 279], [2159, 187], [2233, 211]], "atoms_Å": "Si 0.000 0.000 0.000; H -0.839 -0.973 -0.767; H 1.287 0.122 -0.722; H -0.743 1.281 0.027; C -0.483 -2.077 1.920; N 0.112 -0.814 1.559; C 0.860 -0.068 2.430; C 1.084 -0.577 3.817; N 1.295 1.022 1.924; C 2.102 1.946 2.672; H -1.202 -1.978 2.739; H -1.018 -2.469 1.057; H 0.267 -2.819 2.211; H 1.686 0.118 4.397; H 0.131 -0.726 4.329; H 1.591 -1.543 3.794; H 3.044 1.503 3.017; H 2.358 2.790 2.032; H 1.581 2.349 3.549"}}, {"species": "SiH3", "name": "silyl radical", "formula": "H3Si", "spin": "doublet", "⟨S²⟩_in_ωB97M-V": 0.751, "starts_relaxed": {"by the learned potential": 16, "by DFT, until clearly higher": 3}, "in_PBE0-D3(BJ)": {"bonds_to_the_centre": [{"ligand": "H", "count": 3, "distances_Å": {"Si–H": 1.485}, "bond_order": 0.98, "relaxed_force_constant_N_per_m": 282, "ligand's_intrinsic_charge_e": -0.1}], "angles_degrees": {"H–Si–H": [111]}, "centre's_charge_e": {"intrinsic": 0.3, "Bader": 2.0}, "centre's_intrinsic_spin_population": 1.01, "dipole_moment_D": 0.01, "highest_filled_level_eV": -6.4, "orbital_gap_eV": 3.84, "zero_point_energy_kJ_per_mol": 55.4, "entropy_at_298_K_J_per_mol_K": 217, "strongest_harmonic_infrared_bands_[cm⁻¹,km/mol]": [[746, 54], [925, 114], [2195, 7], [2235, 209]], "atoms_Å": "Si 0.000 0.000 0.000; H 1.078 -0.775 -0.666; H 0.330 1.447 0.047; H -0.283 -0.531 1.358"}}, {"species": "Me-amd", "name": "the neutral radical of the N,N'-dimethylacetamidinato ligand", "formula": "C4H9N2", "smiles": "C[N]C(C)=NC", "spin": "doublet", "⟨S²⟩_in_ωB97M-V": 0.786}], "notes_on_the_results": {"doubts": ["The DFT code warned of Me-amd in CCSD(T) (reference not lowest), so that method's value is less sure."]}, "run_times": ["search over shapes, conformers and spins, with the learned potential OrbMol-v2, 3 runs (4 to 19 atoms): 11 to 67 s each on 4 vCPUs (AMD EPYC).", "PBE0-D3(BJ) relaxations and vibrations, in the DFT code (19 atoms): 125 s on 8 vCPUs (AMD EPYC).", "single points in four functionals, with PBE0's charges and bond orders, in the DFT code (19 atoms): 78 s on 8 vCPUs (AMD EPYC).", "PBE0-D3(BJ) relaxations and vibrations, in the DFT code, 2 runs (4 to 15 atoms): 10 to 69 s each on 4 vCPUs (AMD EPYC).", "single points in four functionals, with PBE0's charges and bond orders, in the DFT code, 2 runs (4 to 15 atoms): 11 to 68 s each on 4 vCPUs (AMD EPYC).", "CCSD(T) in a triple-zeta basis, and MP2 in a quadruple-zeta one, in the DFT code, 3 runs (15 to 19 atoms): 299 to 522 s each on 16 vCPUs (AMD EPYC, Intel Xeon).", "CCSD(T) in a triple-zeta basis, and MP2 in a quadruple-zeta one, in the DFT code (4 atoms): 4 s on 4 vCPUs (AMD EPYC).", "PBE0-D3(BJ) single points of the two unrelaxed fragments, in the DFT code (15 atoms): 12 s on 4 vCPUs (AMD EPYC)."]}